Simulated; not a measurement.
{"formula": "HgCl", "space_group": "I4/mmm", "property": "the optical frequencies, with the atoms that move in each", "method": {"name": "lattice dynamics at Γ, starting from the crystal as relaxed in revPBE+D3", "program": "our DFT code", "run_in": "revPBE+D3", "as_run": ["Our DFT code calculated the vibrations at Γ by perturbation theory in revPBE+D3, for the relaxed crystal."], "in_general": "The harmonic frequencies at the zone centre of the primitive cell are calculated in the ground state's own method and magnetic order, for a metal or an insulator. They leave out the longitudinal shift, anharmonicity and the rest of the zone, so they can't show that a crystal is stable. Against 15 or more crystals' measurements, r²SCAN's and HSE06's highest frequency was typically 2 or 3% off, more if soft. Our DFT code gives the force constants, or VASP the forces on displaced atoms, from which our own scripts take them. The scripts impose the crystal's symmetry and the acoustic sum rule, and find the modes."}, "notes": ["Our DFT code calculated the vibrations at Γ by perturbation theory in revPBE+D3, for the relaxed crystal."], "values": {"lowest_optical_vibration_at_Γ_in_cm⁻¹": 41, "highest_vibration_at_Γ_without_the_longitudinal_shift_in_cm⁻¹": 260}, "structure": {"cell": {"a": 4.474, "c": 11.024}, "sites": [["Hg", "4e", 0, 0, 0.1171], ["Cl", "4e", 0, 0, 0.3407]], "relaxed_in": "revPBE+D3", "starting_structure": "a measured one from the Crystallography Open Database"}, "notes_on_the_results": {"notes": ["Optical vibrations at Γ in cm⁻¹, each with the element that has the largest share of its kinetic energy: 41 (×2, 99% Hg), 76 (×2, 85% Cl), 134 (×2, 99% Cl), 154 (70% Hg), 217 (85% Cl), 260 (70% Cl). In a polar crystal these are the transverse frequencies.", "Each element's frequency in cm⁻¹, if one of its atoms moved in every primitive cell, all in step, with the other atoms held, as a root mean square over sites and directions: Hg 90 and Cl 152. The root mean square of all the frequencies at Γ, with the three acoustic ones as zero, is 125 cm⁻¹."]}, "run_times": {"this_calculation": ["Our DFT code, revPBE+D3 DFPT Γ-point phonons with their ground state (4 atoms, 75 k-points): 29 s on 4 vCPUs (Intel Xeon)."]}}